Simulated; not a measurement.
{"formula": "Y3SbSe", "space_group": "Pnma", "property": "electric field gradients and quadrupole couplings", "method": {"name": "r²SCAN+rVV10", "program": "dft", "known_error": "In our tests on 74 crystals, none a known magnet or with a U, 83 quadrupole couplings lay typically 10% from the measured ones, but small ones can be far off, and in four salts with nearly degenerate d orbitals Fe's Mössbauer splittings were mostly 1.6 to 3 times too large."}, "notes": ["The gradients are for atoms at rest. Vzz is the tensor's principal value of largest size. A coupling is the size of eQVzz/h, for the isotope's tabulated quadrupole moment Q (Stone, IAEA, INDC(NDS)-0833, 2021). A site's number counts its element's sites in the structure's order.", "Spin–orbit coupling is left out, which can move the gradients at and beside Sb. In our tests it moved some heavy elements' by next to nothing, and Bi's in Bi₂Se₃ by over half.", "The gradients are those of the magnetic state, whose order, uneven filling of the orbitals or slight distortion can give a site a gradient or an asymmetry that the structure's symmetry forbids. Where it makes a site's atoms differ, the largest is given. An NQR line leaves out the hyperfine field of that order, which would split it.", "The remaining notes are on the crystal's structure and ground state.", "r²SCAN+rVV10 can give a metal moments that are too large, or that the real one lacks, and can choose the wrong order."], "caution": "Some of these results are doubtful; see the notes after them.", "structure": {"cell": {"a": 8.671, "b": 4.135, "c": 14.852}, "sites": [["Y", "4c", 0.0306, 0.25, 0.1153], ["Y", "4c", 0.1556, 0.25, 0.524], ["Y", "4c", 0.3032, 0.25, 0.7789], ["Sb", "4c", 0.424, 0.25, 0.1788], ["Se", "4c", 0.1667, 0.25, 0.9459]], "relaxed_in": "r²SCAN+rVV10", "starting_structure": "a calculated one from the Alexandria database"}, "values": {"sites": {"Y1": {"Vzz_1e21_V_per_m2": -2.87, "asymmetry": 0.93}, "Y2": {"Vzz_1e21_V_per_m2": 1.59, "asymmetry": 0.07}, "Y3": {"Vzz_1e21_V_per_m2": -4.2, "asymmetry": 0.24}, "Sb": {"Vzz_1e21_V_per_m2": -11.1, "asymmetry": 0.72, "Vzz_axis": "along b", "isotope": "121Sb", "quadrupole_coupling_size_MHz": 146, "highest_NQR_line_MHz": 40.4}, "Se": {"Vzz_1e21_V_per_m2": -2.65, "asymmetry": 0.83}}}, "ground_state": {"method": "r²SCAN+rVV10", "program": "dft", "energy_above_hull_meV_per_atom": 44, "magnetic_order": "antiferromagnetic", "kind_of_order_is_decided_in_this_method": false}, "notes_on_the_results": {"notes": ["By Löwdin's projections, Sb's p orbital along the axis of Vzz holds 1.33 electrons, and the two across it 1.28 each on average. These counts move charge from anions to cations, so they compare only between sites with like neighbours, and to about 0.03 electron. In our tests an imbalance of under 0.2 electron followed the gradient poorly.", "At Y1, Y2, Y3 and Se, a coarser mesh of k-points may change the gradient by up to a quarter, or by 0.04 × 10²¹ V/m² where it is small.", "Where the asymmetry is near 1, Vzz's sign and axis say little.", "The remaining notes are on the crystal's structure and ground state.", "The magnetic order is undecided, since the lowest states are too close to rank with confidence."]}, "run_times": {"this_property": ["r²SCAN+rVV10 single point with electric field gradients, 2 runs (20 atoms, spin-polarised): 4.2 min (180 k-points) and 11 min (330 k-points) on 16 vCPUs (Intel Xeon).", "r²SCAN+rVV10 single point (20 atoms, 180 k-points, spin-polarised): 4.3 min on 16 vCPUs (Intel Xeon).", "Together these used 5.2 vCPU-hours."]}}